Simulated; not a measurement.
{"formula": "Pr3Rh4Sn13", "space_group": "Pm-3n", "property": "orbital make-up of the electronic states", "method": {"name": "r²SCAN, with Löwdin's projections of the states", "program": "our DFT code", "known_error": "In our tests on 61 crystals, our DFT code and VASP agreed within 0.05 eV on a centre and 1 point on a share nine times in ten, but another choice of orbitals often changes a share by 10 to 60% of itself, and typically moves a centre by 0.1 eV, or by 0.3 for an early metal's d and 0.7 for a metal's p."}, "notes": ["Our DFT code projects the states on free atoms' orbitals, made orthogonal by Löwdin's method, and our own script averages over energy, so counts and shares are approximate.", "A shell's centre is the mean energy of the middle 80% of its filled states, over all its element's atoms, and its marks are the means around their 10% and 90% points. Its count includes its share of the bonds, so a formally empty shell has one too.", "Energies are from the Fermi level, and states are counted down to −12 eV, or −17 for Pr 5d, Sn 5s and Sn 5p. A shell may have gaps between its marks, so its centre is a mean and needn't be a level. Weight in a distant band can pull a mark far out, and the centre too.", "Densities of states are of both spins, and are converged to about 5%, except beside narrow peaks and in dips. Those at the Fermi level are averaged over about 0.1 eV, so beside a steep edge they take in its tail.", "The rest of the states lies in shells that aren't named, such as most elements' outer s, or in no orbital, as between the atoms. Most metals' empty p shells aren't projected on, so their neighbours' counts and shares take in part of that weight.", "The d shell of Pr is wide enough to take in part of the neighbours' states, so its weight in the filled states and at the Fermi level can be too high.", "These states are calculated without spin–orbit coupling, which would split Sn 5p.", "The remaining notes are on the crystal's structure and ground state.", "Pr is calculated as trivalent, with its 4f electrons held in the core, so their moment and levels are left out. Its PAW file is pslibrary's, regenerated with an added f projector that was set by agreement with VASP.", "The ground state's values with spin–orbit coupling are our DFT code's without it, plus the changes that VASP finds in r²SCAN, since our DFT code can't add it with our PAW files that hold 4f electrons in the core."], "structure": {"cell": {"a": 9.773}, "sites": [["Pr", "6c", 0.25, 0, 0.5], ["Rh", "8e", 0.25, 0.25, 0.25], ["Sn", "2a", 0, 0, 0], ["Sn", "24k", 0, 0.1535, 0.3057]], "relaxed_in": "r²SCAN", "starting_structure": "a calculated one from the Materials Project"}, "values": {"filled_shells": {"Pr 5d": {"electrons_per_atom": 2.3, "centre_eV": -2.81, "lower_mark_eV": -7.6, "upper_mark_eV": -0.6}, "Rh 4d": {"electrons_per_atom": 8.5, "centre_eV": -2.94, "lower_mark_eV": -4.6, "upper_mark_eV": -1.5}, "Sn 5s": {"electrons_per_atom": 1.5, "centre_eV": -7.37, "lower_mark_eV": -9.9, "upper_mark_eV": -2.6}, "Sn 5p": {"electrons_per_atom": 2.5, "centre_eV": -3.19, "lower_mark_eV": -7.5, "upper_mark_eV": -0.8}}, "states_at_the_fermi_level_per_eV_per_atom": 0.31, "mean_states_per_eV_per_atom_in_ranges_from_the_fermi_level": {"−1.5 to 0 eV": 0.46, "−0.3 to 0 eV": 0.4, "0 to 0.3 eV": 0.28, "0 to 1.5 eV": 0.48}, "shares_at_the_fermi_level_percent": {"Sn 5p": 52, "Pr 5d": 19, "Rh 4d": 13, "Sn 5s": 9, "the rest": 6}, "states_at_the_fermi_level_per_eV_per_atom_of_its_element": {"Pr 5d": 0.4, "Rh 4d": 0.21, "Sn 5s": 0.043, "Sn 5p": 0.25}}, "ground_state": {"method": "r²SCAN", "program": "our DFT code", "energy_above_hull_meV_per_atom": 0, "magnetic_order_without_4f_moments": "none"}, "notes_on_the_results": {"notes": ["Within 1.5 eV of the Fermi level the density of states, per eV and atom and averaged over about 0.1 eV, is highest (0.84) at −1.35 eV. Within 1.5 eV of the Fermi level it is lowest (0.23) at +0.15 eV."]}, "run_times": {"this_property": ["Our DFT code, r²SCAN single point with density of states (40 atoms, 4×4×4 k-mesh, 7×7×7 k-mesh for the density of states): 95 s on 16 vCPUs (Intel Xeon)."]}}